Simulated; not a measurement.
{"formula": "BiScSe", "space_group": "P4/nmm", "property": "electric field gradients and quadrupole couplings", "method": {"name": "r²SCAN+rVV10", "program": "dft", "known_error": "In our tests on 74 crystals, 83 quadrupole couplings of various elements lay typically 10% from the measured ones, and within 25% four times in five, though small ones can be far off."}, "notes": ["The gradients are for atoms at rest. Vzz is the tensor's principal value of largest size. A coupling is the size of eQVzz/h, for the isotope's tabulated quadrupole moment Q (Stone, IAEA, INDC(NDS)-0833, 2021, and for Bi arXiv:2503.19488). The gradients are calculated with harder PAW data than usual, which can change the gradients at elements other than Bi by about a tenth.", "Spin–orbit coupling is left out, which can move the gradients at and beside Bi. In our tests it moved some heavy elements' by next to nothing, and Bi's in Bi₂Se₃ by over half."], "caution": "Some of these results are doubtful; see the notes after them.", "values": {"sites": {"Bi": {"Vzz_1e21_V_per_m2": -60.7, "asymmetry": 0.0, "Vzz_axis": "along c (towards a neighbouring Sc)", "isotope": "209Bi", "quadrupole_coupling_size_MHz": 620, "highest_NQR_line_MHz": 103}, "Sc": {"Vzz_1e21_V_per_m2": -1.05, "asymmetry": 0.0, "isotope": "45Sc", "quadrupole_coupling_size_MHz": 5.59, "highest_NQR_line_MHz": 1.2}, "Se": {"Vzz_1e21_V_per_m2": -2.01, "asymmetry": 0.0}}}, "structure": {"origin_choice": 2, "cell": {"a": 3.868, "c": 10.109}, "sites": [["Bi", "2c", 0.25, 0.25, 0.07], ["Sc", "2c", 0.25, 0.25, 0.3774], ["Se", "2c", 0.25, 0.25, 0.6441]], "relaxed_in": "r²SCAN+rVV10", "starting_structure": "a calculated one from the Alexandria database"}, "ground_state": {"method": "r²SCAN+rVV10", "program": "dft", "energy_above_hull_meV_per_atom": 111, "magnetic_order": "none"}, "notes_on_the_results": {"notes": ["By Löwdin's projections, Bi's p orbital along the axis of Vzz holds 1.29 electrons, and the two across it 0.97 each on average. These counts move charge from anions to cations, so they compare only between sites with like neighbours, and to about 0.03 electron. In our tests such counts followed large changes of a gradient, but not always those of about 10%.", "At Sc and Se, a coarser mesh of k-points may change the gradient by up to a quarter, or by 0.04 × 10²¹ V/m² where it is small."]}, "run_times": {"this_property": ["r²SCAN+rVV10 single point with electric field gradients (6 atoms, 2,700 k-points, 800 eV cutoff): 26 s on 16 vCPUs (AMD EPYC).", "r²SCAN+rVV10 single point with electric field gradients (6 atoms, 1,296 k-points, 800 eV cutoff): 49 s on 4 vCPUs (AMD EPYC).", "r²SCAN+rVV10 single point (6 atoms, 588 k-points): 10 s on 4 vCPUs (AMD EPYC).", "Together these used 11 vCPU-minutes."]}}